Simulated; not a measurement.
{"formula": "Ag2HgI4", "space_group": "P-42m", "property": "doping limits", "method": {"name": "r²SCAN+rVV10 supercells of the charged native defects, at one k-point, corrected for their size, and set against HSE06's band edges", "program": "VASP 6.6.1, with our DFT code for the band edges and the permittivity, and pydefect 0.10.1 for the correction", "known_error": "Where two crystals' limits differed by 0.75 eV or more, the one with the lower value had reached the higher measured carrier density in 26 of 26 p-type pairs, mostly against three oxides, and 36 of 47 n-type ones, and in wide gaps the limits can be too hopeful by 0.7 eV or more."}, "notes": ["The limits are from vacancies of Ag, Hg and I; interstitial Ag, Hg and I; the antisites I on Ag, I on Hg, Ag on I, Hg on I, Hg on Ag and Ag on Hg. Net charges are in brackets, with any spin. With its electrons paired, each is taken at its usual charges, or, if it has none, at growing charges of both signs, up to one that is too great for it, and beyond 4 only as far as its ions' full charges lead. Unpaired electrons are tried where one of those states has a level for them. A listed state needn't be the defect's stable one anywhere in the gap, and at a high charge may include carriers that the host traps beside it. The supercell has 56 atoms, and its images lie 12.7 Å apart. There, at one mean-value k-point, away from Γ, VASP relaxed 61 defect structures with PBEsol, and then, with r²SCAN+rVV10, each defect's best at each charge that it held. A relaxation stops, often at its first step in the second functional, once it is predicted to gain under 4 meV more in the first or 8 meV in the second, and that gain is counted. One that runs out of steps may have up to 50 meV left. The size correction (after Kumagai and Oba) uses a static permittivity of 8.7 to 9.2 by axis.", "A limit is the Fermi level at which the first of these native defects costs nothing, and says nothing of whether a dopant dissolves or is shallow. The growth may be as rich in I as the element is at 0 K, and isn't limited by the hot gas.", "The remaining notes are on the crystal's structure and ground state.", "r²SCAN+rVV10 puts Cu's and Ag's filled d levels too high, so such a compound's gap is typically 1 to 2 eV too narrow, and can close.", "With spin–orbit coupling a gap in r²SCAN+rVV10 is usually too narrow, so it needn't be nearer the real one than the gap without."], "caution": "Some of these results are doubtful; see the notes after them.", "values": {"host_band_gap_eV": 2.03, "p_type_limit_above_valence_band_eV": 0.31, "n_type_limit_below_conduction_band_eV": 0.75, "growth_for_these_limits": "the best for each doping"}, "structure": {"cell": {"a": 6.369, "c": 6.322}, "sites": [["Ag", "2e", 0.5, 0, 0], ["Hg", "1b", 0.5, 0.5, 0.5], ["I", "4n", 0.2319, 0.2319, 0.2668]], "relaxed_in": "r²SCAN+rVV10", "starting_structure": "a calculated one from the Materials Project"}, "ground_state": {"method": "r²SCAN+rVV10", "program": "our DFT code", "energy_above_hull_meV_per_atom": 9, "magnetic_order": "none"}, "notes_on_the_results": {"notes": ["Aligned by the mean electrostatic potential, HSE06's valence-band top lies 0.41 eV below r²SCAN+rVV10's, and its conduction-band bottom 0.28 eV above r²SCAN+rVV10's, whose gap is 1.34 eV with the supercell's settings. These values leave out spin–orbit coupling, which narrows the ground state's gap by 0.22 eV. The chemical potentials are bounded by the crystal's competing phases, calculated in our DFT code with r²SCAN+rVV10 at 0 K. Any lower form of its own formula is ignored. These energies put the crystal 9 meV per atom above its competing phases of other formulas, which is within the functional's error, so it is taken as level with them, which narrows the chemical potentials' range or fixes them.", "p-type limit: 0.31 eV, counted from the valence-band top into the gap. With the Fermi level there, Hg on Ag (+) costs nothing. This is with chemical potentials, counted from the elements at 0 K, of −0.54 eV for Ag, −1.00 eV for Hg and 0.00 eV for I, in equilibrium with elemental I, solid AgI from the Materials Project and solid HgI₂ from the Materials Project.", "In that growth, with the Fermi level at the valence-band top, the formation energies, in the order in which the donors would pin it, are −0.31 eV for Hg on Ag (+), −0.23 eV for interstitial Ag (+), −0.05 eV for interstitial Hg (2+), 0.19 eV for interstitial I (+), 0.66 eV for Ag on I (2+), 0.55 eV for the I vacancy (+), 1.14 eV for interstitial Hg (+, spin 1/2), 1.22 eV for Hg on I (+) and 1.49 eV for I on Hg (+, spin 1). Hg on Ag (+) has 4 I at 2.82 Å, where Ag had 4 I at 2.82 Å.", "n-type limit: 0.75 eV, counted from the conduction-band bottom into the gap. With the Fermi level there, the Ag vacancy (−) costs nothing. This is with chemical potentials, counted from the elements at 0 K, of −0.13 eV for Ag, −0.18 eV for Hg and −0.41 eV for I, in equilibrium with solid AgI from the Materials Project, solid HgI₂ from the Materials Project and solid HgI from the Materials Project.", "In that growth, with the Fermi level at the conduction-band bottom, the formation energies, in the order in which the acceptors would pin it, are −0.75 eV for the Ag vacancy (−), −0.64 eV for Ag on Hg (−), −0.48 eV for the Hg vacancy (2−), 0.06 eV for Ag on Hg (2−, spin 1/2), 0.42 eV for the Hg vacancy (3−, spin 1/2), 0.24 eV for the I vacancy (−), 0.94 eV for I on Hg (3−), 1.43 eV for I on Hg (4−, spin 1/2), 0.88 eV for I on Hg (2−, spin 1/2), 0.66 eV for Hg on I (−), 0.84 eV for I on Hg (−), 0.89 eV for I on Ag (−, spin 1/2) and 0.92 eV for the Hg vacancy (−, spin 1/2). Where a defect costs more at a greater charge, by these energies it never takes that charge with the Fermi level in the gap. For interstitial I (−), I on Ag (2−), Ag on I (2−), Ag on I (4−) and Hg on I (3−) there is only a rough estimate from PBEsol, by which each would pin the Fermi level later. Around the Ag vacancy (−), its 4 nearest I (at first 2.82 Å away) move about 0.2 Å inwards.", "I on Ag (2+), I on Ag (+), I on Hg (3+), I on Hg (2+), Ag on I (4+), Ag on I (3+), Hg on I (3+) and Hg on I (2+) are left out, since each doesn't hold that charge here, and takes electrons from the valence band or from distant atoms. The I vacancy (2−), I on Ag (4−) and Hg on I (2−) are left out, since each doesn't hold that charge here, and gives electrons to the conduction band or to distant atoms. Whether a defect holds a charge was tested only in PBEsol or r²SCAN, so a state that is left out might be held with the Fermi level between r²SCAN's band edge and HSE06's. The p-type limit lies beyond r²SCAN's own band edge, so such a state could pin the Fermi level sooner. A hole or an electron in a wide orbital that is made of a band's own states is taken to move with that band's edge from r²SCAN to HSE06. The formation energies above include that change, which is 0.82 eV for I on Hg (+, spin 1), 0.41 eV for the Hg vacancy (−, spin 1/2), 0.28 eV for the Hg vacancy (3−, spin 1/2), 0.28 eV for I on Hg (4−, spin 1/2) and 0.28 eV for Ag on Hg (2−, spin 1/2).", "Another form of this crystal is 4 meV per atom lower, so this one may be unstable to a distortion that this supercell can't hold."]}, "run_times": {"this_property": ["Our DFT code, r²SCAN single point, 2 runs (7 atoms): 8 s (36 k-points) and 16 s (150 k-points) on 4 vCPUs (AMD EPYC).", "Our DFT code, r²SCAN single point with band energies, 2 runs (7 atoms, 36 k-points): 8 s (bands at 3 k-points) and 19 s (bands at 46 k-points) on 4 vCPUs (AMD EPYC).", "Our DFT code, HSE06 single point with band energies (7 atoms, 54 k-points, bands at 2 k-points): 78 s on 16 vCPUs (Intel Xeon).", "Our DFT code, r²SCAN single point with band energies (7 atoms, 5×5×5 k-mesh, bands at 4 k-points): 14 s on 4 vCPUs (Intel Xeon).", "Our DFT code, r²SCAN DFPT Γ-point phonons, permittivity and Born charges with their ground state (7 atoms, 5×5×5 k-mesh, further k-points of its own for the field's response): 60 s on 16 vCPUs (Intel Xeon).", "pydefect, finite-size charge corrections, 87 runs: 1 to 5 s each on 4 vCPUs, summing to 3.2 min.", "Its runs, timed or not, include those on the perfect crystal, and any on an element, but not those behind its hull of competing phases."]}}